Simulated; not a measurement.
{"formula": "Cs2P3", "space_group": "Fddd", "property": "electric field gradients and quadrupole couplings", "method": {"name": "r²SCAN+rVV10", "program": "dft", "known_error": "In our tests on 74 crystals, 83 quadrupole couplings of various elements lay typically 10% from the measured ones, and within 25% four times in five, though small ones can be far off."}, "notes": ["The gradients are for atoms at rest. Vzz is the tensor's principal value of largest size. A coupling is the size of eQVzz/h, for the isotope's tabulated quadrupole moment Q (Stone, IAEA, INDC(NDS)-0833, 2021). A site's number counts its element's sites in the structure's order.", "The remaining notes are on the crystal's structure and ground state.", "The gap in r²SCAN+rVV10 is typically 20 to 30% too narrow, by our tests."], "caution": "Some of these results are doubtful; see the notes after them.", "values": {"sites": {"Cs1": {"Vzz_1e21_V_per_m2": 5.09, "asymmetry": 0.29, "Vzz_axis": "at 51° to its shortest bond (to P)", "isotope": "133Cs", "quadrupole_coupling_size_MHz": 0.422, "highest_NQR_line_MHz": 0.09}, "Cs2": {"Vzz_1e21_V_per_m2": 8.17, "asymmetry": 0.15, "Vzz_axis": "at 53° to its shortest bond (to P)", "isotope": "133Cs", "quadrupole_coupling_size_MHz": 0.678, "highest_NQR_line_MHz": 0.145}, "P1": {"Vzz_1e21_V_per_m2": 6.91, "asymmetry": 0.88}, "P2": {"Vzz_1e21_V_per_m2": 6.7, "asymmetry": 0.9}}}, "structure": {"origin_choice": 2, "cell": {"a": 8.71, "b": 16.038, "c": 20.124}, "sites": [["Cs", "16g", 0.125, 0.125, 0.253], ["Cs", "16g", 0.125, 0.125, 0.4829], ["P", "16f", 0.125, 0.4917, 0.125], ["P", "32h", 0.0898, 0.3079, 0.8767]], "relaxed_in": "r²SCAN+rVV10", "starting_structure": "a calculated one from the Open Quantum Materials Database"}, "ground_state": {"method": "r²SCAN+rVV10", "program": "dft", "energy_above_hull_meV_per_atom": 0, "magnetic_order": "none"}, "notes_on_the_results": {"notes": ["Where the asymmetry is near 1, Vzz's sign and axis say little."]}, "run_times": {"this_property": ["r²SCAN+rVV10 single point with electric field gradients (20 atoms, 75 k-points): 19 s on 16 vCPUs (Intel Xeon)."]}}